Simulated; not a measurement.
{"formula": "Sr3GaN3", "space_group": "P6_3/m", "property": "infrared spectrum", "method": {"name": "r²SCAN, from the harmonic vibrations at Γ and the Born charges", "program": "dft", "known_error": "In our tests of r²SCAN on 200 measured infrared and Raman lines of 41 crystals, half of the frequencies were within 1.6% and nine in ten within 7%, soft ones worst, but no intensity was compared with a measurement."}, "notes": ["By symmetry, the optical modes are 4Ag + 2E1g + 5E2g, seen in Raman spectra alone; 2Au + 4E1u, seen in infrared spectra alone; and 3Bg + 4Bu + 2E2u, seen in neither.", "The lines are at their harmonic, transverse frequencies. Stability away from Γ wasn't calculated. Only some are described one by one, mostly the strongest. Intensities are areas, averaged over directions and for a mole of the formula as it's written. A relative one has the largest as 100, and is null where symmetry forbids the line. Brackets give the direction of the field that is absorbed. Only the main shares of the kinetic energy are given. A line with no motion named may still stretch bonds."], "structure": {"cell": {"a": 7.569, "c": 5.408}, "sites": [["Sr", "6h", 0.358, 0.072, 0.25], ["Ga", "2c", "1/3", "2/3", 0.25], ["N", "6h", 0.0956, 0.693, 0.25]], "relaxed_in": "r²SCAN", "starting_structure": "a measured one from the Crystallography Open Database"}, "values": {"infrared_active_lines": 6, "strongest_line_cm-1": 379, "its_intensity_km_per_mol": 2531, "total_intensity_km_per_mol": 5767, "highest_polar_longitudinal_frequency_cm-1": 615, "lines": [{"frequency_cm-1": 104, "symmetry": "Bu", "relative_intensity": null, "raman_active": false, "kinetic_energy": "Sr 97%"}, {"frequency_cm-1": 146, "symmetry": "Au (∥ c)", "relative_intensity": 10, "raman_active": false, "kinetic_energy": "Ga 65%, Sr 27%", "motion": "shifts GaN₃ groups"}, {"frequency_cm-1": 210, "symmetry": "E1u (⊥ c)", "relative_intensity": 28, "raman_active": false, "kinetic_energy": "Ga 45%, Sr 40%, N 15%", "motion": "shifts GaN₃ groups"}, {"frequency_cm-1": 279, "symmetry": "Au (∥ c)", "relative_intensity": 36, "raman_active": false, "kinetic_energy": "N 82%, Ga 16%", "motion": "bends GaN₃ groups"}, {"frequency_cm-1": 379, "symmetry": "E1u (⊥ c)", "relative_intensity": 100, "raman_active": false, "kinetic_energy": "N 86%", "motion": "bends GaN₃ groups"}, {"frequency_cm-1": 567, "symmetry": "E1u (⊥ c)", "relative_intensity": 52, "raman_active": false, "kinetic_energy": "N 86%", "motion": "stretches Ga–N antisymmetrically"}, {"frequency_cm-1": 593, "symmetry": "Bu", "relative_intensity": null, "raman_active": false, "kinetic_energy": "N 100%", "motion": "stretches Ga–N symmetrically"}], "all_absorbing_lines_cm-1": [139, 146, 210, 279, 379, 567], "their_relative_intensities": [2, 10, 28, 36, 100, 52]}, "ground_state": {"method": "r²SCAN", "program": "dft", "energy_above_hull_meV_per_atom": 0, "magnetic_order": "none"}, "notes_on_the_results": {"notes": ["The Born charges, as means over directions and each element's atoms, are 2.29 for Sr, 1.51 for Ga and −2.80 for N.", "The remaining notes are on the crystal's structure and ground state.", "At its size, the gap in r²SCAN is typically 20 to 40% too narrow, by our tests, and can be under half the real one."]}, "run_times": {"this_property": ["r²SCAN DFPT Γ-point phonons, permittivity and Born charges with their ground state (14 atoms, 96 k-points, 8×8×8 k-mesh for the field's response in a reduced basis): 12 min on 16 vCPUs (AMD EPYC)."]}}